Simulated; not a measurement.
{"formula": "Ba2IrPdGa6", "space_group": "R-3m", "property": "Bader charges", "method": {"name": "r²SCAN, with Bader's analysis of the density", "program": "our DFT code", "known_error": "In our tests on over 100 crystals, our DFT code's and VASP's mean charges of an element differed by 0.01 e in the median, and by about 0.3 e at most, in perchlorates, where our DFT code's match a calculation with all the electrons."}, "notes": ["A Bader charge is not an oxidation state: in a salt it's usually smaller, and in an alloy it also counts how the atoms share the space.", "Our own script averages the atoms' charges, and gives any maximum of the density on a bond between two like atoms of a non-metal or metalloid to those atoms.", "Electrons between the atoms, as in an electride, count as an atom's unless the density has a maximum there.", "The values leave out spin–orbit coupling."], "structure": {"cell": {"a": 6.605, "c": 17.768}, "sites": [["Ba", "6c", 0, 0, 0.207], ["Ir", "3a", 0, 0, 0], ["Pd", "3b", 0, 0, 0.5], ["Ga", "18h", 0.1346, 0.8654, 0.6145]], "relaxed_in": "r²SCAN", "starting_structure": "a calculated one from the Alexandria database"}, "values": {"mean_charges_e": {"Ba": 1.23, "Ir": -1.37, "Pd": -0.97, "Ga": -0.02}, "mean_basin_volumes_Å3": {"Ba": 27.9, "Ir": 25.3, "Pd": 24.4, "Ga": 19.7}}, "ground_state": {"method": "r²SCAN", "program": "our DFT code", "energy_above_hull_meV_per_atom": 32, "magnetic_order": "none"}, "run_times": {"this_property": ["Our DFT code, r²SCAN single point with Bader charges (10 atoms, 432 k-points): 39 s on 4 vCPUs (Intel Xeon)."]}}